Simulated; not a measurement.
{"formula": "CsAgO", "space_group": "I4/mmm", "property": "point defect", "of": {"defect": "interstitial Cs"}, "method": {"name": "r²SCAN+rVV10 supercell at one k-point, searched from several starting structures in PBEsol, relaxed in VASP, given its energies by single points in our DFT code, corrected for its size, and set against HSE06's band edges", "program": "VASP 6.6.1 for the supercells' structures, with our DFT code for their energies, our DFT code for the band edges and the permittivity, and pydefect 0.10.1 for the correction", "known_error": "This sort of defect wasn't checked systematically, but donors' levels deeper than 0.1 eV were 0.4 eV from measured ones on average, and anion vacancies' 0.6 eV; formation energies were 0.5 eV off for Schottky and Frenkel pairs, nearly all in halides, and a like calculation of neutral oxygen vacancies was 0.8 eV off. All those tests but the oxygen vacancies' had VASP's energies for the supercells, and not our DFT code's. The cells weren't relaxed again in our DFT code, which would usually change the energies only slightly."}, "notes": ["Charges from +1 to −1 were calculated, in a supercell of 48 atoms whose images lie 11.8 Å apart. There, at one mean-value k-point, away from Γ, VASP relaxed four defect structures with PBEsol, and then, with r²SCAN+rVV10, the best at each charge that the defect held. A relaxation stops, often at its first step in the second functional, once it is predicted to gain under 4 meV more in the first or 8 meV in the second, and that gain is counted. One that runs out of steps may have up to 50 meV left. The size correction (after Kumagai and Oba) uses a static permittivity of 6.4 to 7.0 by axis.", "Only its likeliest places were calculated, so a lower one may have been missed. Only the nearest neighbours are listed, so longer bonds may be left out. HSE06 often makes so wide a gap too narrow, by a few tenths of an eV or, in the widest, by over 2 eV, so levels may lie further from one edge or both than is given, and one just inside the true gap may be missed. The edges' error also passes into the formation energies of charged states, and of those with a shallow or localised carrier.", "The remaining notes are on the crystal's structure and ground state.", "A measured crystal that otherwise matches it is reported with a distortion to a lower symmetry, which the calculated one lacks.", "r²SCAN+rVV10 puts Cu's and Ag's filled d levels too high, so such a compound's gap is typically 0.8 to 1.5 eV too narrow, and can close."], "caution": "The crystal's structure or ground state is in some doubt; see the notes after the results.", "values": {"host_band_gap_eV": 2.75, "stable_charges": [1, 0], "transition_levels": [{"charges": "+1/0", "above_valence_band_eV": 2.62, "below_conduction_band_eV": 0.12, "kind": "shallow donor"}], "formation_energy_with_fermi_level_at_valence_band_top_eV": {"+1": -0.31, "0": 2.32}, "formation_energy_with_fermi_level_in_mid_gap_eV": 1.06, "growth_for_these_energies": {"favours_the_defect": "most", "chemical_potentials_from_elements_at_0_K_eV": {"Cs": -1.27}, "in_equilibrium_with": ["elemental Ag", "solid Cs₃AgO₂ (structure by analogy)"]}, "opposite_growth": {"chemical_potentials_from_elements_at_0_K_eV": {"Cs": -1.55}, "in_equilibrium_with": ["elemental Ag", "O₂ gas at 1000 K and 1 bar"], "adds_to_formation_energy_eV": 0.28}}, "structure": {"cell": {"a": 10.131, "c": 6.129}, "sites": [["Cs", "8i", 0.3036, 0, 0], ["Ag", "8h", 0.3572, 0.3572, 0], ["O", "8j", 0.2144, 0.5, 0]], "relaxed_in": "r²SCAN+rVV10", "starting_structure": "a measured one from the Crystallography Open Database"}, "ground_state": {"method": "r²SCAN+rVV10", "program": "our DFT code", "energy_above_hull_meV_per_atom": 0, "magnetic_order": "none"}, "notes_on_the_results": {"notes": ["Aligned by the mean electrostatic potential, HSE06's valence-band top lies 0.71 eV below r²SCAN+rVV10's, and its conduction-band bottom 0.26 eV above r²SCAN+rVV10's, whose gap is 1.77 eV with the supercell's settings. Unless it is said below, a deep level stays put while those edges move, so its depth changes by that edge's shift.", "The formation energies and levels are from single points in our DFT code with r²SCAN+rVV10, at the same k-point, on the structures that VASP relaxed: the perfect cell's and the defect's at a charge of +1. The elements' energies are our DFT code's too, as the chemical potentials are. The structures, the spins, the orbitals that decide which states count and the band masses are VASP's. So are r²SCAN's own gap and band edges above.", "The level (+1/0) is shallow: no deeper state of its electron was found by a search that began in PBEsol, and a hydrogen-like model with a calculated band mass of 0.4 free-electron masses binds it by roughly 0.12 eV.", "At a charge of +1, it has 4 Cs at 3.45 Å, 8 Ag at 3.65 Å and 8 O at 4.15 to 4.20 Å.", "From its element at 0 K, whatever else that would form, it costs 1.27 eV less.", "O₂ is taken as no richer than at 1000 K and 1 bar, and all else is at 0 K. With the Fermi level less than 0.31 eV above the valence-band top its energy is below zero, so it would form until it had pushed the Fermi level back.", "The remaining notes are on the crystal's structure and ground state.", "The crystal's relaxation began in space group I4/m with 12 atoms in the primitive cell, and ended within 0.03 Å of the higher symmetry of space group I4/mmm.", "Learned potentials relaxed some other structures of this formula and put them higher, and DFT didn't calculate them, so one may still be lower."]}, "run_times": {"this_property": ["Our DFT code, r²SCAN single point, 2 runs (12 atoms): 8 s (32 k-points) and 17 s (160 k-points) on 4 vCPUs (AMD EPYC).", "Our DFT code, r²SCAN single point with band energies, 2 runs (12 atoms, 32 k-points): 7 s (bands at 3 k-points) and 16 s (bands at 34 k-points) on 4 vCPUs (AMD EPYC).", "Our DFT code, HSE06 single point (12 atoms, 45 k-points): 41 s on 16 vCPUs (AMD EPYC).", "Our DFT code, r²SCAN single point with band energies (12 atoms, 81 k-points, bands at 4 k-points): 13 s on 4 vCPUs (AMD EPYC).", "Our DFT code, r²SCAN DFPT Γ-point phonons, permittivity and Born charges with their ground state (12 atoms, 45 k-points, further k-points of its own for the field's response): 34 s on 16 vCPUs (AMD EPYC).", "pydefect, finite-size charge corrections, 4 runs: 2 s each on 4 vCPUs (Intel Xeon), summing to 8 s.", "Our DFT code, r²SCAN+rVV10 single point, 2 runs (1 k-point): 25 s (48 atoms) and 40 s (49 atoms, charged cell) on 4 vCPUs (Intel Xeon).", "Our DFT code, r²SCAN+rVV10 single point with band energies (12 atoms, 81 k-points, bands at 4 k-points): 10 s on 4 vCPUs (Intel Xeon).", "Its runs, timed or not, include those on the perfect crystal, and any on an element, but not those behind its hull of competing phases."]}}